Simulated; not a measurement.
{"formula": "C8H16CuN8Pt", "space_group": "P-1", "property": "magnetic ordering temperature, exchange couplings and magnons", "method": {"name": "r²SCAN+rVV10 fit to collinear orders' energies, with a classical Monte Carlo", "program": "The DFT code and UppASD 6.0.2", "known_error": "Our tests had too few crystals with such spins to give its error."}, "notes": ["These values belong to the calculated collinear order, which may well not be the real one, and another order would have others.", "The couplings are from the energies of collinear orders, with the relaxed crystal held. 14 runs were made, in cells of up to 68 atoms. The k-meshes have 16 to 20 points.", "This fit gave KCuF₃ five times its measured temperature, so with spins on Cu its temperatures may be far too high.", "The model leaves out anisotropy, which can hold a collinear order against a small gain.", "The Curie–Weiss temperature is much rougher than an ordering temperature, and can have the wrong sign where couplings compete.", "A coupling's neighbours are the number of such pairs that an atom of its first site has, on average.", "With the same couplings, quantum spins S would have mean-field and Curie–Weiss temperatures (S + 1)/S times as large as these classical ones.", "The values leave out spin–orbit coupling.", "The remaining notes are on the crystal's structure and ground state.", "Without a U, the gap in r²SCAN+rVV10 of a compound with moments on an open d shell can be several times too narrow.", "r²SCAN+rVV10 can choose the wrong magnetic order, or give one to a crystal that really has none."], "caution": "Some of these results are doubtful; see the notes after them.", "values": {"curie_temperature_K": null, "mean_field_temperature_K": null, "curie_weiss_temperature_K": 0.035, "model_keeps_the_order": false, "magnon_bandwidth_meV": null, "mean_spins_with_what_they_induce_μB": {"Cu": 1.0}, "chief_couplings": [{"pair": "Cu–Cu", "distance_Å": 6.41, "neighbours": 2, "J_meV": 0.04}, {"pair": "Cu–Cu", "distance_Å": 6.99, "neighbours": 2, "J_meV": -0.03}, {"pair": "Cu–Cu", "distance_Å": 8.98, "neighbours": 2, "J_meV": 0.0}]}, "structure": {"cell": {"a": 6.407, "b": 6.986, "c": 8.009, "alpha": 106.79, "beta": 91.11, "gamma": 106.89}, "sites": [["Cu", "1a", 0, 0, 0], ["Pt", "1h", 0.5, 0.5, 0.5], ["C", "2i", 0.2219, 0.0623, 0.7051], ["C", "2i", 0.2942, 0.2728, 0.8469], ["C", "2i", 0.2699, 0.5836, 0.397], ["C", "2i", 0.3996, 0.2291, 0.3097], ["N", "2i", 0.1125, 0.2801, 0.9563], ["N", "2i", 0.1329, 0.6219, 0.3274], ["N", "2i", 0.1572, 0.8977, 0.7924], ["N", "2i", 0.3399, 0.0749, 0.1917], ["H", "2i", 0.0108, 0.7022, 0.1151], ["H", "2i", 0.0709, 0.7567, 0.705], ["H", "2i", 0.0774, 0.052, 0.6246], ["H", "2i", 0.1581, 0.4028, 0.0695], ["H", "2i", 0.2959, 0.8793, 0.8409], ["H", "2i", 0.3339, 0.4006, 0.7882], ["H", "2i", 0.3511, 0.0418, 0.6211], ["H", "2i", 0.4393, 0.2862, 0.9291]], "relaxed_in": "r²SCAN+rVV10", "starting_structure": "a measured one from the Crystallography Open Database"}, "ground_state": {"method": "r²SCAN+rVV10", "program": "dft", "energy_above_hull_meV_per_atom": 154, "magnetic_order": "ferromagnetic", "kind_of_order_is_decided_in_this_method": false}, "notes_on_the_results": {"notes": ["They are fitted to E = −Σ J e·e over pairs of unit vectors, so a positive J favours parallel spins. There are 5 couplings, out to 9.0 Å, which take in those of longer bonds. Of the couplings, 2 are too small to tell from none, and taken as none. The fit misses the energies by 0.00 meV per spin, where those energies span 0.15 meV per spin. One of the orders lies 0.07 meV per spin below the calculated order.", "All of one atom's couplings add up to: Cu +0.01 meV.", "Cooled in UppASD, the model ends in another collinear order, 0.07 meV per spin below this order. That gain is 94.1% of the cooled state's energy. In that state the Cu–Cu pairs at 6.99 Å that are parallel in this order have a mean cosine of −1.00, and the Cu–Cu pairs at 8.98 Å that are parallel in this order have a mean cosine of −1.00.", "In a classical Monte Carlo (UppASD) the cooled state orders at 0.36 K, against 0.59 K in mean field. Since that state isn't the collinear order that was calculated, neither of its temperatures is given as a value.", "The remaining notes are on the crystal's structure and ground state.", "Its volume ends 8% smaller than in the measured structure from which it began. The calculation leaves out thermal and zero-point expansion.", "The magnetic order is undecided, since the lowest states are too close to rank with confidence.", "The gap depends on the order: in r²SCAN+rVV10 and on the same k-points, another state, with opposed spins and no net moment, has a gap that is 0.06 eV wider."]}, "run_times": {"this_property": ["r²SCAN+rVV10 single point, 14 runs (68 atoms, spin-polarised): from 17 s (16 k-points) to 30 s (18 k-points) on 16 vCPUs (AMD EPYC), summing to 4.9 min.", "UppASD, classical Heisenberg Monte Carlo temperature scan with the model's ground state (1 spin and 3 couplings per cell, supercells of some thousands of spins): 30 s on 16 vCPUs (AMD EPYC).", "Together these used 87 vCPU-minutes."]}}